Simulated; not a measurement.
{"formula": "LuAuIn", "space_group": "P-62m", "property": "electron–phonon coupling and superconductivity", "method": {"name": "An attempt at harmonic phonons and their coupling to the electrons by linear response in PBEsol, with spin–orbit coupling, and then at the isotropic Eliashberg equations, with an assumed μ* of 0.13, the conventional value (arXiv:cond-mat/9604124), which we take at the phonons' root mean square energy", "program": "dft"}, "notes": ["The second relaxation has no spin–orbit coupling.", "It's in PBEsol since we don't run r²SCAN's linear response with spin–orbit coupling."], "caution": "Some of these results are doubtful; see the notes after them.", "structure": {"cell": {"a": 7.67, "c": 3.847}, "sites": [["Lu", "3f", 0.4015, 0, 0], ["Au", "1a", 0, 0, 0], ["Au", "2d", "1/3", "2/3", 0.5], ["In", "3g", 0.735, 0, 0.5]], "relaxed_in": "r²SCAN", "starting_structure": "a calculated one from the Materials Project"}, "values": {"electron_phonon_coupling_lambda": null, "superconducting_temperature_K": null}, "ground_state": {"method": "r²SCAN", "program": "dft", "energy_above_hull_meV_per_atom": 0, "magnetic_order": "none"}, "notes_on_the_results": {"notes": ["No value is given. In PBEsol it has an imaginary harmonic phonon, of 2.6i meV at q = (0, 0, 0.5) in the reciprocal axes of the cell that is given. The crystal may distort, or be held by its atoms' own motion, or the functional may be wrong. A mode this small can also come from too few k-points. In that phonon, Au has 74% of the atoms' mean square displacement and Lu 26%. That displacement is 74% along c and 26% in the plane of a and b. Of the mean square motion between Au and its nearest neighbours (In and Lu), 5% is along the bonds and the rest across them. There were 2 runs, in which the phonons' mesh, the k-points and the Fermi surface's mesh stood for supercells of the following widths. At 11, 34 and 91 Å, some phonons came out imaginary between the calculated wavevectors, and λ was 0.26. At 15, 30 and 106 Å, a calculated phonon was imaginary, at 2.6i meV. The last run that gave numbers is the one at 11, 34 and 91 Å.", "The run's numbers follow all the same. They may be far off.", "The DFT code relaxed the crystal again in PBEsol, where its volume is 2.3% smaller. Linear response gave its harmonic phonons and their coupling to the electrons, with spin–orbit coupling, on a mesh that stands for a supercell 11 Å wide. The electrons' smearing of 0.4 eV, with which the phonons were calculated, can hide a weak charge-density wave. For the sums over the Fermi surface, the phonons and their coupling were interpolated onto a much denser mesh.", "Coupling: λ = 0.26, with 0.29 states per eV per atom at PBEsol's Fermi level. The phonons that couple have a logarithmic mean of 7.7 meV and a root mean square of 10.0 meV, so λ⟨ω²⟩ = 26 meV². That product goes inversely as the mass of the atoms that move, so it weighs light atoms most, and compares the strength of scattering only between crystals of like masses. The highest phonon is 22.4 meV.", "Phonons under 8.0 meV give half of λ. By wavevector, the 32% of the zone that couples most strongly gives half. The three lowest of the 27 branches give 42%. By the atoms that move, Lu gives 0.08, Au gives 0.12 and In gives 0.06.", "Transition: the isotropic Eliashberg equations give none down to 0.1 K with an assumed repulsion of μ* = 0.13, or even 0.10.", "The coupling makes the electrons 1 + λ = 1.26 times as heavy, and with that their heat capacity over the temperature is γ = 2.60 mJ/(mol K²) per formula unit. The bands alone give a plasma energy of E = 3.4 eV and a Fermi speed of v = 0.56 × 10⁶ m/s, in the mean over directions. With no isotropic transition, no gap, penetration depth or coherence length is given.", "With an eighth of the points on the mesh for the Fermi surface, λ comes out 3% lower. The full mesh's density of states is within 3% of the converged one. These numbers are from the run at 11, 34 and 91 Å. At q = (0, 0, 0.5) and q = (0.5, 0, 0.5) in the reciprocal axes of the cell that is given, where a distortion would double the primitive cell, the phonons are merely interpolated, so an instability there could be missed. The usual correction of the interpolated phonons, from a finer mesh of k-points, couldn't be had, so they are interpolated plainly, which can put λ a fifth or more off."], "on_the_method": {"known_error": "In our tests on 11 heavy superconductors it gave 0.4 to 3.4 times the measured transition temperatures, and typically 0.8 times. Those runs had passed the checks that this one failed."}}, "run_times": {"this_property": ["PBEsol single point, 2 runs (9 atoms): 11 s (54 k-points) and 30 s (637 k-points) on 4 vCPUs (Intel Xeon).", "PBEsol relaxation (9 atoms, 250 k-points, 6 steps): 15 s on 4 vCPUs (AMD EPYC).", "PBEsol relaxation (9 atoms, 637 k-points, 5 steps): 16 s on 16 vCPUs (Intel Xeon).", "PBEsol+SOC DFPT electron–phonon coupling with its ground state, Boltzmann resistivity and Eliashberg equations (9 atoms, 324 k-points, 12-point q-mesh, 6,144-point fine k- and q-mesh): 56 min on 60 vCPUs (AMD EPYC).", "PBEsol+SOC DFPT electron–phonon coupling with its ground state, Boltzmann resistivity and Eliashberg equations, stopped early after an imaginary phonon (9 atoms, 128 k-points, 16-point q-mesh): 12 min on 60 vCPUs (AMD EPYC).", "Together these used 69 vCPU-hours."]}}